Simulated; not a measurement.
{"formula": "TiMnGe", "space_group": "P-62m", "property": "pair of antisites", "of": {"defect": "Mn and Ti on each other's sites", "charge": 0}, "method": {"name": "r²SCAN supercell, relaxed in a fixed cell", "program": "dft", "known_error": "It wasn't checked against measurement; in our tests larger cells changed it by up to 0.52 eV, and may change it by more where the two atoms aren't neighbours or leave their sites."}, "notes": ["Two nearby atoms of unlike elements, from among Ge, Mn and Ti, were exchanged in a ferrimagnetic supercell of 72 atoms that repeats every 9.8 Å, and all atoms were relaxed in the fixed cell.", "An element's sites are numbered in the order in which the structure lists them.", "The remaining notes are on the crystal's structure and ground state.", "r²SCAN can give a metal moments that are too large, or that the real one lacks, and can choose the wrong order.", "r²SCAN's large moments on Mn made several metals' volumes over 5% too large in our tests."], "caution": "The crystal's structure or ground state is in some doubt; see the notes after the results.", "values": {"energy_to_exchange_two_nearby_atoms_eV": 1.32}, "structure": {"cell": {"a": 6.623, "c": 3.615}, "sites": [["Ti", "3f", 0.4134, 0, 0], ["Mn", "3g", 0.7464, 0, 0.5], ["Ge", "1a", 0, 0, 0], ["Ge", "2d", "1/3", "2/3", 0.5]], "relaxed_in": "r²SCAN", "starting_structure": "a calculated one from the Materials Project"}, "ground_state": {"method": "r²SCAN", "program": "dft", "energy_above_hull_meV_per_atom": 0, "magnetic_order": "ferrimagnetic"}, "notes_on_the_results": {"notes": ["The cheapest pair is Mn–Ti (2.85 Å), whose exchange takes 1.32 eV.", "The mean distance to the atoms that were nearest to each site goes from 2.49 to 2.54 Å with Ti on Mn's site (4 Ge) and from 2.84 to 2.83 Å with Mn on Ti's site (5 Mn, 1 Ti and 5 Ge, which end at 2.67 to 2.99 Å).", "The exchanged atoms' moments: Ti −0.4 μB, against −0.7 on its own site; Mn +3.7 μB, against +3.4 on its own site. Each is counted in a sphere whose size follows the atom's shortest bond, so part of a change can come from that. It changes the crystal's net moment by +0.14 μB.", "A learned potential (PET-OMat) finds the crystal itself ready to distort, which may be its own error, so DFT started from the undistorted crystal. Other minima weren't looked for, and one may be lower. Also relaxed: another Mn–Ti (2.85 Å), at the same energy; a third Mn–Ti (2.85 Å), at the same energy; Mn–Ti (3.00 Å), 0.04 eV higher; another Mn–Ti (3.00 Å), 0.04 eV higher; a third Mn–Ti (3.00 Å), 0.06 eV higher; a fourth Mn–Ti (3.00 Å), 0.06 eV higher; a further Mn–Ti (3.00 Å), 0.07 eV higher; Ge1–Mn (2.47 Å), 1.68 eV higher; another Ge1–Mn (2.47 Å), 1.68 eV higher; Ge2–Mn (2.51 Å), 1.79 eV higher; another Ge2–Mn (2.51 Å), 1.81 eV higher; Ge1–Ti (2.74 Å), 3.17 eV higher; and 5 more. Part of that comparison is only on the relaxation's coarser k-points.", "The remaining notes are on the crystal's structure and ground state.", "The crystal's relaxation moved far from the starting structure.", "The crystal's relaxation began in space group Ima2 with 18 atoms in the primitive cell, and ended within 0.03 Å of the higher symmetry of space group P-62m.", "Learned potentials relaxed some other structures of this formula and put them higher, and DFT didn't calculate them, so one may still be lower."]}, "run_times": {"this_property": ["The learned potential PET-OMat, relaxations of a supercell with an antisite pair (72 atoms, 18 defect positions): 90 s on 16 vCPUs (AMD EPYC).", "r²SCAN relaxation in a fixed cell, 19 runs (72 atoms, 16 k-points, spin-polarised): from 2.2 min (5 steps) to 5.8 min (10 steps) on 16 vCPUs (AMD EPYC), summing to 76 min.", "r²SCAN single point, 35 runs (spin-polarised): from 64 s (18 atoms, 576 k-points) to 2.8 min (72 atoms, 16 k-points) on 16 vCPUs (AMD EPYC), summing to 79 min.", "r²SCAN single point (18 atoms, 64 k-points, spin-polarised): 28 s on 4 vCPUs (AMD EPYC).", "r²SCAN single point, 8 runs (72 atoms, 144 k-points, spin-polarised): 4.9 to 11 min each on 32 vCPUs, summing to 62 min.", "Together these used 75 vCPU-hours.", "Its runs, timed or not, include those on the perfect crystal."]}}